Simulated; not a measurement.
{"material": "amorphous Hf₅₄Al₂₃Si₂₃ oxynitride with 50% N", "nominal_atomic_percent": {"Al": 9.17, "Hf": 21.53, "N": 30.06, "O": 30.06, "Si": 9.17}, "how_its_cells_were_made": "The learned potential PET-MAD-S 1.6 cooled 6 melts of about 98 atoms (starting temperature 4200 to 4500 K) at 92 to 98 K/ps, with its pressure corrected to DFT's, to 45% of their starting temperature, and then to 300 K in a few ps. VASP, in r²SCAN+rVV10 without spin, then relaxed each glass's atoms and volume at 0 K. Springs kept the hot anions from pairing. So fast a quench leaves more disorder than a real glass has, and the composition may really crystallise or unmix.", "cell": "Number 2 of 6. One cell's values scatter about the glass's.", "atoms_in_the_cell": {"Al": 9, "Hf": 22, "N": 31, "O": 29, "Si": 9}, "structure": {"method": "A learned potential's quench, last relaxed in r²SCAN+rVV10 by our DFT code.", "cubic_cell_side_angstrom": 10.586, "positions_angstrom": {"Al": [[7.88, 8.82, 7.89], [5.95, 0.58, 7.13], [3.6, 9.38, 7.16], [6.03, 4.46, 4.98], [7.24, 7.27, 10.39], [7.76, 3.81, 7.22], [9.24, 3.24, 4.36], [10.39, 6.48, 2.38], [4.79, 9.89, 4.51]], "Hf": [[2.51, 3.68, 4.96], [5.53, 6.64, 7.2], [4.75, 5.51, 10.07], [8.85, 1.21, 6.71], [0.56, 10.0, 8.08], [5.13, 7.48, 2.8], [8.19, 6.98, 4.86], [9.91, 6.24, 8.04], [6.41, 1.8, 9.66], [4.55, 2.59, 2.91], [2.05, 8.04, 5.01], [3.15, 0.6, 10.42], [4.7, 3.4, 7.43], [7.08, 5.02, 2.44], [0.91, 2.76, 8.26], [10.25, 8.12, 10.34], [0.85, 2.98, 2.46], [2.63, 0.0, 2.86], [5.24, 9.05, 9.77], [9.95, 9.81, 3.03], [6.35, 10.4, 1.82], [9.91, 1.25, 0.05]], "N": [[1.08, 4.98, 8.64], [9.25, 3.04, 2.42], [5.92, 7.01, 9.13], [4.68, 0.57, 3.16], [6.34, 8.47, 1.04], [9.96, 5.75, 10.45], [6.26, 4.74, 6.74], [9.63, 6.06, 6.0], [2.68, 9.57, 1.05], [3.52, 8.74, 3.79], [1.92, 1.84, 4.12], [6.13, 6.12, 4.04], [2.55, 3.38, 7.08], [0.9, 5.05, 1.71], [1.94, 5.81, 5.97], [0.39, 4.07, 4.36], [6.49, 9.91, 8.38], [0.71, 6.93, 3.92], [10.52, 10.08, 10.06], [8.56, 4.76, 8.47], [6.22, 9.0, 3.84], [3.03, 4.09, 2.94], [6.37, 2.98, 2.02], [4.64, 3.24, 5.0], [8.57, 7.74, 9.23], [5.19, 0.43, 0.15], [7.11, 2.06, 7.61], [1.05, 9.93, 4.23], [3.94, 5.38, 8.09], [7.88, 0.95, 0.65], [8.91, 8.84, 4.54]], "O": [[1.94, 9.33, 6.66], [2.82, 4.92, 0.23], [2.87, 1.75, 1.5], [0.62, 3.16, 10.44], [3.51, 9.67, 8.89], [8.01, 0.16, 3.1], [4.72, 1.53, 8.25], [4.59, 10.48, 6.16], [5.49, 3.64, 9.54], [9.76, 1.67, 8.57], [10.0, 8.22, 1.81], [0.63, 1.1, 6.61], [3.91, 7.48, 10.42], [0.29, 0.88, 1.9], [1.4, 7.2, 0.22], [5.3, 5.76, 1.56], [9.27, 9.85, 7.32], [8.71, 6.15, 2.94], [9.78, 1.28, 4.64], [8.25, 3.22, 10.58], [0.48, 7.99, 8.4], [7.23, 0.24, 5.69], [7.6, 4.0, 4.29], [7.27, 7.68, 6.6], [3.05, 6.86, 2.11], [1.8, 1.17, 9.01], [9.09, 3.16, 6.2], [4.1, 7.85, 6.48], [7.45, 5.6, 0.4]], "Si": [[2.7, 7.91, 0.79], [7.93, 2.47, 1.54], [2.58, 5.27, 1.87], [0.79, 0.89, 4.97], [0.43, 5.68, 5.05], [8.61, 4.78, 10.11], [0.91, 4.92, 10.48], [2.37, 5.11, 7.5], [7.57, 9.82, 4.42]]}}, "density": {"method": "The volume that VASP's r²SCAN+rVV10 gave after the learned potential's quench.", "known_error": "It was 4% from the measured density (root mean square) in 45 oxide glasses and dense films.", "g_per_cm3": 7.45}, "thermal_conductivity": {"method": "Calculated by the harmonic theory of Allen and Feldman, in r²SCAN+rVV10 without spin, by our plane-wave PAW DFT code. That relaxed the cell's atoms again at its volume, to 0.003 eV/Å, and found its force constants by perturbation theory, at 500 eV and Γ. They were interpolated to 4×4×4 wavevectors, with the long-ranged forces of the Born charges. A mode's diffusivity sums its couplings to the others by the heat flux, and we gave that sum's delta function a Gaussian's standard deviation of 1.4 meV, which is four spacings of the lower half of the modes. The modes have Bose–Einstein statistics, and the structure is frozen at every temperature. Anharmonicity, the long free paths of sound waves, any electrons' heat and a film's interfaces are left out.", "known_error": "It usually reads low, and it failed its check on films. For about 55 bulk oxide glasses at room temperature, it gave a median 0.8 of the measured value, and 0.65 to 1.1 for eight in ten. About a quarter of those were measured as diffusivities, which we multiplied by our own heat capacities. For 19 oxide and nitride films the median was 0.8 too, but that range was 0.5 to 1.6, and it predicted the changes between one laboratory's films no better than assuming none. In–Zn and In–Ga–Zn oxides read 0.45 to 0.75, and no oxide of Hf or Zr could be checked. Other temperatures are nearly unchecked, and the cold values can be much lower still, as Si₃N₄'s was at 100 K.", "at_300_k_w_per_m_k": 0.748, "along_x_y_and_z_at_300_k_w_per_m_k": [0.742, 0.703, 0.8], "by_temperature_w_per_m_k": {"100 K": 0.335, "150 K": 0.477, "200 K": 0.592, "250 K": 0.681, "300 K": 0.748, "400 K": 0.837, "500 K": 0.888, "600 K": 0.92}}, "dielectric_response": {"method": "Perturbation theory in r²SCAN+rVV10 by our DFT code, on a shifted 2×2×2 mesh, with the ions' part from the harmonic modes at Γ. One soft mode can dominate that part in a cell.", "known_error": "These weren't themselves checked against measurements. In 356 oxide cells both constants were a median 2% above those of a method in VASP, whose static constant erred by about 25% against measured oxides. That one was 1.6 to 1.8 times too high for five of nine films with much La or Zr, and only 0.4 to 0.6 of the four highest measured constants, those of Nb₂O₅, SrTa₂O₆, LaLuO₃ and a bismuth borate.", "electronic_dielectric_constant": 5.02, "static_dielectric_constant": 17.0, "mean_born_charges_e": {"Al": 2.88, "Hf": 4.72, "N": -2.88, "O": -2.44, "Si": 3.37}}, "run_times": ["r²SCAN+rVV10 relaxation, perturbation theory with a field and Allen–Feldman sums in our DFT code (100 atoms): 631 s on 16 vCPUs (AMD EPYC)."]}